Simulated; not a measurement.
{"formula": "SrMn2C2", "space_group": "I4/mmm", "property": "Bader charges", "method": {"name": "r²SCAN, with Bader's analysis of the density", "program": "our DFT code", "known_error": "In our tests on over 100 crystals, our DFT code's and VASP's mean charges of an element differed by 0.01 e in the median, and by about 0.3 e at most, in perchlorates, where our DFT code's match a calculation with all the electrons."}, "notes": ["A Bader charge is not an oxidation state: in a salt it's usually smaller, and in an alloy it also counts how the atoms share the space.", "Our own script averages the atoms' charges, and gives any maximum of the density on a bond between two like atoms of a non-metal or metalloid to those atoms.", "Electrons between the atoms, as in an electride, count as an atom's unless the density has a maximum there.", "The remaining notes are on the crystal's structure and ground state.", "r²SCAN can give a metal moments that are too large, or that the real one lacks, and can choose the wrong order."], "structure": {"cell": {"a": 3.473, "c": 11.144}, "sites": [["Sr", "2a", 0, 0, 0], ["Mn", "4d", 0, 0.5, 0.25], ["C", "4e", 0, 0, 0.337]], "relaxed_in": "r²SCAN", "starting_structure": "a calculated one from the Alexandria database"}, "values": {"mean_charges_e": {"Sr": 1.41, "Mn": 0.84, "C": -1.55}, "mean_basin_volumes_Å3": {"Sr": 17.8, "Mn": 9.9, "C": 14.9}}, "ground_state": {"method": "r²SCAN", "program": "our DFT code", "energy_above_hull_meV_per_atom": 46, "magnetic_order": "antiferromagnetic"}, "run_times": {"this_property": ["Our DFT code, r²SCAN single point with Bader charges (10 atoms, 600 k-points, spin-polarised): 57 s on 4 vCPUs (AMD EPYC)."]}}